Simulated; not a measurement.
{"formula": "Sr2RhSbO6", "space_group": "P2_1/c", "property": "elastic stiffness", "method": {"name": "r²SCAN, from the stresses under strains of about 1% with the atoms relaxed, at 0 K", "program": "dft", "known_error": "In our tests of r²SCAN on semiconductors and insulators without moments, the bulk modulus was typically 6% from the measured one (167 crystals), and the shear modulus 4%, mostly too high (57)."}, "notes": ["The constants are the independent ones, in Voigt's notation, with x along a and y in the plane of a and b.", "The first three moduli are a polycrystal's, as Hill's means of Reuss's and Voigt's bounds, and they give the sound speeds and the Debye temperature. The hydrostatic bulk modulus is a single crystal's, in the limit of zero pressure. The minimum conductivity is Cahill's estimate of what vibrations alone would carry in the same solid fully disordered, at high temperature, and isn't the crystal's.", "An elastically stable crystal can still have unstable vibrations.", "The values leave out spin–orbit coupling."], "caution": "The crystal's structure or ground state is in some doubt; see the notes after the results.", "structure": {"cell": {"a": 5.649, "b": 5.61, "c": 9.743, "beta": 125.35}, "sites": [["Sr", "4e", 0.2438, 0.0292, 0.7491], ["Rh", "2a", 0, 0, 0], ["Sb", "2d", 0.5, 0, 0.5], ["O", "4e", 0.1867, 0.2125, 0.464], ["O", "4e", 0.253, 0.7211, 0.464], ["O", "4e", 0.3238, 0.0086, 0.255]], "relaxed_in": "r²SCAN", "starting_structure": "a calculated one from the Alexandria database"}, "values": {"bulk_modulus_GPa": 166, "shear_modulus_GPa": 74.1, "young_modulus_GPa": 193, "poisson_ratio": 0.31, "elastically_stable": true, "elastic_constants_GPa": {"C11": 255, "C12": 134, "C13": 127, "C22": 250, "C23": 91.9, "C33": 287, "C44": 76.0, "C55": 71.6, "C66": 82.0, "C15": -3.2, "C25": -6.6, "C35": 11.1, "C46": -4.3}, "density_g_per_cm3": 6.54, "hydrostatic_bulk_modulus_GPa": 166, "bulk_modulus_bounds_GPa": [166, 166], "shear_modulus_bounds_GPa": [72.9, 75.2], "universal_anisotropy_index": 0.17, "bulk_over_shear_modulus": 2.24, "young_moduli_along_x_y_z_GPa": [160, 176, 218], "linear_compressibilities_along_x_y_z_per_TPa": [1.69, 2.37, 1.98], "longitudinal_sound_speed_km_per_s": 6.36, "transverse_sound_speed_km_per_s": 3.36, "mean_sound_speed_km_per_s": 3.76, "debye_temperature_K": 481, "minimum_lattice_thermal_conductivity_W_per_m_K": 1.3}, "ground_state": {"method": "r²SCAN", "program": "dft", "energy_above_hull_meV_per_atom": 19, "magnetic_order": "none"}, "notes_on_the_results": {"notes": ["The remaining notes are on the crystal's structure and ground state.", "In our tests on compounds of Rh, Ir, Pd, Pt or Au with oxygen or a halogen, so narrow a gap in r²SCAN was typically 45 to 65% narrower than HSE06's, which may itself be too wide."]}, "run_times": {"this_property": ["r²SCAN relaxation in a fixed cell for the elastic constants, 9 runs (20 atoms, 216 k-points): from 17 s (1 step) to 44 s (4 steps) on 16 vCPUs (AMD EPYC), summing to 5.0 min.", "r²SCAN single point for the elastic constants (20 atoms, 216 k-points): 13 s on 16 vCPUs (AMD EPYC).", "Together these used 83 vCPU-minutes."]}}